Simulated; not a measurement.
{"formula": "Hf2BBi", "space_group": "P6_3/mmc", "property": "optical response and colour of a metal", "method": {"name": "r²SCAN", "program": "dft", "known_error": "In our tests on 21 metals, its reflectance near 633 nm missed the measured one by 4 percentage points in the median, but by 19 to 28 in copper, TiN and AuAl₂, and in an earlier test by 38 in VN."}, "notes": ["The spectrum is that of independent particles, without local fields or spin–orbit coupling. The free electrons' damping isn't calculated, but taken as 0.1 eV. The transitions between bands are smeared by 0.1 eV, and their lifetimes, which would smooth peaks and dips, are left out.", "A reflectance is a flat surface's at normal incidence, and the colour is that of its mirror reflection in daylight. They and ε are means over polarisations. The film is free-standing and has that mean ε, and the sunlight is AM1.5G. The sphere is far smaller than the wavelength, and a value for a range is a mean over photon energy.", "The lowest plasmon is taken as the first energy at which ε₁ rises through zero with an ε₂ under 2, or under 5 if that zero is sharp. The strongest peak of energy loss can lie far higher. Over 8 eV ε₁ often grazes zero, so the plasmon can be many eV wide, and another zero could have counted. Its energy hasn't been tested against measurement."], "values": {"unscreened_plasma_energy_of_free_electrons_eV": 4.91, "least_unscreened_plasma_energy_over_polarisations_eV": 4.36, "polarisation_of_plasmon_and_onset": "across c", "lowest_plasmon_eV": 17.85, "interband_onset_eV": null, "reflectance_percent": {"450 nm": 50, "550 nm": 60, "633 nm": 60, "650 nm": 59}, "permittivity_at_633_nm": {"ε1": -4.8, "ε2": 24}, "interband_ε2": {"0.5 eV": 28, "0.75 eV": 26, "1 eV": 24, "1.25 eV": 25, "1.5 eV": 28, "2 eV": 23, "3 eV": 11, "5 eV": 9.8}, "plasmonic_quality_−ε1/ε2_at_633_nm": 0.2, "colour_CIELAB": {"L*": 81, "a*": -1, "b*": 8, "C*": 8}, "sunlight_absorbed_by_an_opaque_piece_percent": 43, "daylight_through_a_10_nm_film_percent": 27, "width_of_hyperbolic_range_eV": 0.0, "absorption_of_a_small_sphere_in_water_um2_per_um3": {"400 to 700 nm": 17, "700 to 1350 nm": 5.1}, "mean_interband_ε2_from_800_to_2500_nm": 26}, "structure": {"cell": {"a": 3.522, "c": 14.299}, "sites": [["Hf", "4f", "1/3", "2/3", 0.5855], ["B", "2a", 0, 0, 0], ["Bi", "2c", "1/3", "2/3", 0.25]], "relaxed_in": "r²SCAN", "starting_structure": "a calculated one from the Open Quantum Materials Database"}, "ground_state": {"method": "r²SCAN", "program": "dft", "energy_above_hull_meV_per_atom": 0, "magnetic_order": "none"}, "notes_on_the_results": {"notes": ["The free electrons' plasma energy is 4.91 eV (5.2 across c and 4.4 along c). The plasmon is given for light polarised across c, where the crystal conducts best. That polarisation's ε₁ first rises through zero at 1.05 eV, but with an ε₂ of 33 that is too damped to count as a plasmon. The lowest zero that is sharp, or has little loss, is the plasmon at 17.85 eV.", "Up to 8 eV, the mean ε₂ of the transitions between bands has local peaks of 28 at 1.6 eV, 14 at 4.3 eV and 7.9 at 7.2 eV. For light polarised across c, the ε₂ of the transitions between bands is already over 1 at 0.3 eV, the lowest energy that is looked at, so no onset is given. A clear window, in which it stays under 1 just above the plasmon, is looked for only where the plasmon lies under 5 eV.", "At 633 nm, by axis, ε is −12 + 29i across c and 8.9 + 15i along c. Depending on the polarisation, it reflects 67% across c and 44% along c, a contrast of 23 points.", "The absorption of a small sphere of it in water has no strong, clear peak between 0.5 and 5 eV, but rises to 56 μm² per μm³ by 5 eV. The sphere's plasmon needs ε₁ near −3.5 and a small ε₂.", "From 1.54 eV to 3.12 eV, ε₁ is negative for one polarisation and positive for another, and that is the widest of several such stretches. But to count as hyperbolic it has to be larger in size than ε₂ in both, and no such range is 0.05 eV wide. Within that stretch it comes nearest at 2.42 eV, where ε is −8.4 + 11i across c and 8.8 + 12i along c."]}, "run_times": {"this_property": ["r²SCAN single point with independent-particle optics (8 atoms, 432 k-points, 136 bands, k·p interpolation between the k-points): 73 s on 4 vCPUs (AMD EPYC)."]}}